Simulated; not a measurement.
{"formula": "C14H24Cu2O18", "space_group": "P-1", "property": "orbital make-up of the electronic states", "method": {"name": "r²SCAN+rVV10, with Löwdin's projections of the states", "program": "our DFT code", "known_error": "In our tests on 61 crystals, our DFT code and VASP agreed within 0.05 eV on a centre and 1 point on a share nine times in ten, but another choice of orbitals often changes a share by 10 to 60% of itself, and typically moves a centre by 0.1 eV, or by 0.3 for an early metal's d and 0.7 for a metal's p."}, "notes": ["Our DFT code projects the states on free atoms' orbitals, made orthogonal by Löwdin's method, and our own script averages over energy, so counts and shares are approximate.", "A shell's centre is the mean energy of the middle 80% of its filled states, over all its element's atoms, and its marks are the means around their 10% and 90% points. Its count includes its share of the bonds, so a formally empty shell has one too.", "Energies are from the valence-band top, and states are counted down to −12 eV. A shell may have gaps between its marks, so its centre is a mean and needn't be a level. Weight in a distant band can pull a mark far out, and the centre too.", "The shares of the highest filled and the lowest empty state are means over any states that are degenerate with them. Those within 0.3 eV can differ, since a flatter band nearby can outweigh that state.", "The rest of the states lies in shells that aren't named, such as most elements' outer s, or in no orbital, as between the atoms. Most metals' empty p shells aren't projected on, so their neighbours' counts and shares take in part of that weight.", "The remaining notes are on the crystal's structure and ground state.", "r²SCAN binds monovalent Cu in oxides too weakly against divalent Cu and the metal, by about 0.1 eV for each Cu atom in our test against measurement. So it makes Cu₂O unstable against CuO and Cu, though the real one is stable.", "Without a U, the gap in r²SCAN+rVV10 of a compound with moments on an open d shell can be several times too narrow.", "r²SCAN+rVV10 can choose the wrong magnetic order, or give one to a crystal that really has none."], "caution": "Some of these results are doubtful; see the notes after them.", "values": {"filled_shells": {"Cu 3d": {"electrons_per_atom": 9.2, "centre_eV": -1.86, "lower_mark_eV": -4.6, "upper_mark_eV": -0.6}, "H 1s": {"electrons_per_atom": 0.4, "centre_eV": -7.15, "lower_mark_eV": -8.9, "upper_mark_eV": -3.8}, "C 2p": {"electrons_per_atom": 2.5, "centre_eV": -5.21, "lower_mark_eV": -10.1, "upper_mark_eV": -1.1}, "O 2p": {"electrons_per_atom": 4.9, "centre_eV": -4.18, "lower_mark_eV": -8.1, "upper_mark_eV": -1.3}}, "shares_within_0.3_eV_of_the_valence_band_top_percent": {"O 2p": 35, "C 2p": 33, "Cu 3d": 29, "the rest": 3}, "shares_within_0.3_eV_of_the_conduction_band_bottom_percent": {"Cu 3d": 66, "O 2p": 27, "C 2p": 1, "the rest": 5}, "shares_of_the_highest_filled_state_percent": {"Cu 3d": 51, "O 2p": 42, "C 2p": 3, "the rest": 3}, "shares_of_the_lowest_empty_state_percent": {"Cu 3d": 68, "O 2p": 25, "C 2p": 1, "H 1s": 1, "the rest": 6}, "other_spins_edge_below_the_valence_band_top_eV": 0.05, "other_spins_edge_above_the_conduction_band_bottom_eV": 0.92, "top_and_bottom_have_opposite_spins": false}, "structure": {"cell": {"a": 6.442, "b": 9.152, "c": 10.871, "alpha": 62.64, "beta": 73.36, "gamma": 65.07}, "sites": [["Cu", "2i", 0.0615, 0.2716, 0.0782], ["H", "2i", 0.0855, 0.9616, 0.7306], ["H", "2i", 0.176, 0.9625, 0.2168], ["H", "2i", 0.2402, 0.1186, 0.7502], ["H", "2i", 0.2705, 0.6254, 0.6642], ["H", "2i", 0.3097, 0.6301, 0.012], ["H", "2i", 0.3516, 0.1237, 0.5979], ["H", "2i", 0.3714, 0.5759, 0.8852], ["H", "2i", 0.3861, 0.3286, 0.3398], ["H", "2i", 0.3677, 0.7483, 0.411], ["H", "2i", 0.4665, 0.112, 0.161], ["H", "2i", 0.491, 0.1887, 0.9933], ["H", "2i", 0.5223, 0.1352, 0.3672], ["C", "2i", 0.0262, 0.5377, 0.4259], ["C", "2i", 0.0834, 0.3809, 0.8101], ["C", "2i", 0.0767, 0.4889, 0.6586], ["C", "2i", 0.1817, 0.6334, 0.3695], ["C", "2i", 0.1989, 0.6021, 0.599], ["C", "2i", 0.2531, 0.6731, 0.4546], ["C", "2i", 0.3039, 0.669, 0.2246], ["O", "2i", 0.0725, 0.4538, 0.8891], ["O", "2i", 0.061, 0.0602, 0.2445], ["O", "2i", 0.1091, 0.2221, 0.8568], ["O", "2i", 0.2682, 0.669, 0.9182], ["O", "2i", 0.3264, 0.0446, 0.6952], ["O", "2i", 0.4471, 0.2157, 0.414], ["O", "2i", 0.3898, 0.2023, 0.079], ["O", "2i", 0.3671, 0.5482, 0.1804], ["O", "2i", 0.3505, 0.8079, 0.1584]], "relaxed_in": "r²SCAN+rVV10", "starting_structure": "a measured one from the Crystallography Open Database"}, "ground_state": {"method": "r²SCAN+rVV10", "program": "our DFT code", "energy_above_hull_meV_per_atom": 106, "magnetic_order": "ferromagnetic", "kind_of_order_is_decided_in_this_method": false}, "notes_on_the_results": {"notes": ["What a shell has below the lowest energy that is counted, as in the 2s bands of N, O and F, is left out, so its count can be short. That limit may run through a band here, so the marks and centres of C 2p may depend on it.", "The remaining notes are on the crystal's structure and ground state.", "The crystal's relaxation moved far from the starting structure.", "Its volume ends 9% smaller and its cell's b ends 13% longer than in the measured structure from which it began. The calculation leaves out thermal and zero-point expansion.", "The magnetic order is undecided, since the lowest states are too close to rank with confidence.", "The gap depends on the order: in r²SCAN+rVV10 and on the same k-points, another state, with opposed spins and no net moment, has a gap that is 0.07 eV wider."]}, "run_times": {"this_property": ["Our DFT code, r²SCAN+rVV10 single point with density of states (58 atoms, 48 k-points, 432-point k-mesh for the density of states, spin-polarised): 4.4 min on 16 vCPUs (AMD EPYC)."]}}